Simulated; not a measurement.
{"formula": "LaYMn4Ge4", "space_group": "P4/mmm", "property": "magnetic moments under pressure", "method": {"name": "r²SCAN, from cells of slightly less and more volume with the shape and atoms relaxed, at 0 K", "program": "dft", "known_error": "In our tests of r²SCAN on three strongly magnetic metals, the net moment's fall with pressure was within 12% of the measured one in two of them, but three times too small in YFe₂, and in 29 crystals whose d ln m/d ln V was 1 or more, another meta-GGA found no magnetic order in half, and typically differed by a factor of two in the rest."}, "notes": ["r²SCAN can give V, Cr or Mn moments that are too large, or that the real metal lacks, and may then make it far too soft. In one test, on ten metals in which a third or more of the atoms were of those elements and had at least 1 μB, three bulk moduli were 24 to 43% below the measured ones, and the rest within 18%.", "The remaining notes are on the crystal's structure and ground state.", "r²SCAN can give a metal moments that are too large, or that the real one lacks, and can choose the wrong order.", "r²SCAN's large moments on Mn made several metals' volumes over 5% too large in our tests."], "structure": {"cell": {"a": 4.155, "c": 10.949}, "sites": [["La", "1a", 0, 0, 0], ["Y", "1d", 0.5, 0.5, 0.5], ["Mn", "4i", 0, 0.5, 0.2572], ["Ge", "2g", 0, 0, 0.386], ["Ge", "2h", 0.5, 0.5, 0.123]], "relaxed_in": "r²SCAN", "starting_structure": "a guess, made by putting other elements into another crystal's structure, and relaxing or resizing it with learned potentials"}, "values": {"log_moment_slope_with_log_volume": 0.61, "hydrostatic_bulk_modulus_GPa": 81.3}, "ground_state": {"method": "r²SCAN", "program": "dft", "energy_above_hull_meV_per_atom": 0, "magnetic_order": "antiferromagnetic"}, "notes_on_the_results": {"notes": ["With 2% less and more volume (steps of 0.02 in ln V), and the shape and atoms relaxed, in the same magnetic order, the pressure changes by +1.70 and −1.56 GPa, which is a bulk modulus of 81.3 GPa. Each 1% of volume changes a by 0.32% and c by 0.36%.", "The integral of the spin density's size, which is 1.66 μB per atom, changes by −1.26% when squeezed and by +1.20% when stretched, so d ln m/d ln V is 0.61."]}, "run_times": {"this_property": ["r²SCAN relaxation in a fixed cell, 5 runs (20 atoms, 288 k-points, spin-polarised): from 58 s (2 steps) to 1.8 min (3 steps) on 16 vCPUs (AMD EPYC), summing to 7.1 min."]}}